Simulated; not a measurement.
{"formula": "SrBiO(BO3)", "space_group": "P2_1/c", "property": "electronic permittivity and Born charges", "method": {"name": "HSE06 perturbation theory, with the ions held, on the structure from r²SCAN", "program": "dft", "known_error": "In our tests of HSE06 on 19 crystals without moments, the electronic permittivity was typically 2% from the measured one, and at worst 35% too low."}, "notes": ["The indices and the reflectance, at normal incidence, hold well below the gap and above the vibrations, and the polarisability is by Clausius and Mossotti's relation. A single permittivity is a mean over directions, and the single index and the reflectance follow from the mean electronic permittivity. The principal indices are listed lowest first, and the birefringence is their spread.", "Tensors have x along a and y in the plane of a and b, and a Born tensor is that of the atom at its site's listed position, with a row for each direction of the field. An element's sites are numbered in the structure's order.", "The structure's stability wasn't tested in HSE06.", "The values leave out spin–orbit coupling.", "The remaining notes are on the crystal's structure and ground state.", "With spin–orbit coupling a gap in r²SCAN is usually too narrow, so it needn't be nearer the real one than the gap without."], "structure": {"cell": {"a": 7.743, "b": 6.599, "c": 11.046, "beta": 134.41}, "sites": [["Sr", "4e", 0.0371, 0.0314, 0.3213], ["Bi", "4e", 0.3077, 0.0168, 0.145], ["B", "4e", 0.4856, 0.2487, 0.4684], ["O", "4e", 0.0184, 0.6431, 0.5949], ["O", "4e", 0.2814, 0.2366, 0.7942], ["O", "4e", 0.2882, 0.7066, 0.4682], ["O", "4e", 0.4568, 0.1866, 0.5716]], "relaxed_in": "r²SCAN", "starting_structure": "a guess, made by putting other elements into another crystal's structure, and relaxing or resizing it with learned potentials"}, "values": {"electronic_permittivity": 3.66, "refractive_index": 1.91, "principal_refractive_indices": [1.856, 1.913, 1.969], "birefringence": 0.113, "reflectance_below_the_gap": 0.098, "electronic_polarisability_Å3_per_formula_unit": 11.3, "electronic_permittivity_tensor": [[3.77, 0, -0.11], [0, 3.44, 0], [-0.11, 0, 3.77]], "born_charges_e": [{"site": "Sr", "mean": 2.58, "tensor": [[2.42, 0.01, 0.13], [0, 2.79, 0.17], [0.15, 0.15, 2.51]]}, {"site": "Bi", "mean": 3.99, "tensor": [[4.11, -0.09, -0.31], [-0.19, 3.6, 0.13], [-0.31, 0.15, 4.25]]}, {"site": "B", "mean": 2.17, "tensor": [[3.02, 0.85, -0.27], [0.98, 0.72, 0.52], [-0.47, -0.36, 2.77]]}, {"site": "O1", "mean": -2.19, "tensor": [[-2.49, 0.57, -0.53], [0.51, -1.74, -0.36], [-0.52, -0.35, -2.36]]}, {"site": "O2", "mean": -2.17, "tensor": [[-2.0, -0.24, 0.23], [-0.3, -1.8, 0.53], [0.19, 0.45, -2.7]]}, {"site": "O3", "mean": -2.09, "tensor": [[-2.51, -0.9, -0.03], [-0.84, -1.8, 0.29], [0.07, 0.43, -1.98]]}, {"site": "O4", "mean": -2.28, "tensor": [[-2.54, 0.11, 0.78], [-0.01, -1.78, 0.11], [0.89, 0.63, -2.5]]}]}, "ground_state": {"method": "r²SCAN", "program": "dft", "energy_above_hull_meV_per_atom": 0, "magnetic_order": "none"}, "notes_on_the_results": {"notes": ["The remaining notes are on the crystal's structure and ground state.", "Without spin–orbit coupling, a wide gap in r²SCAN of an oxide of Bi is typically within about 10% of the measured edge of absorption."]}, "run_times": {"this_property": ["HSE06 single point (28 atoms, 8 k-points): 17 s on 16 vCPUs (AMD EPYC).", "HSE06 DFPT permittivity and Born charges with their ground state (28 atoms, 8 k-points, further k-points of its own for the field's response): 1.9 min on 16 vCPUs (AMD EPYC).", "Together these used 35 vCPU-minutes."]}}